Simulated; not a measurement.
{"formula": "Sr5Au5Zn2", "space_group": "C2/m", "property": "Bader charges", "method": {"name": "r²SCAN, with Bader's analysis of the density", "program": "our DFT code", "known_error": "In our tests on over 100 crystals, our DFT code's and VASP's mean charges of an element differed by 0.01 e in the median, and by about 0.3 e at most, in perchlorates, where our DFT code's match a calculation with all the electrons."}, "notes": ["Sites are numbered by element in the order of the structure's list, and are given only where an element's atoms differ by 0.05 e or more.", "A Bader charge is not an oxidation state: in a salt it's usually smaller, and in an alloy it also counts how the atoms share the space.", "Our own script averages the atoms' charges, and gives any maximum of the density on a bond between two like atoms of a non-metal or metalloid to those atoms.", "Electrons between the atoms, as in an electride, count as an atom's unless the density has a maximum there.", "The values leave out spin–orbit coupling."], "values": {"mean_charges_e": {"Sr": 1.38, "Au": -1.32, "Zn": -0.15}, "charges_of_unlike_sites_e": {"Au1": -1.06, "Au2": -1.26, "Au3": -1.5}, "mean_basin_volumes_Å3": {"Sr": 20.5, "Au": 36.8, "Zn": 20.9}}, "structure": {"cell": {"a": 16.13, "b": 4.368, "c": 12.268, "beta": 130.63}, "sites": [["Sr", "2a", 0, 0, 0], ["Sr", "4i", 0.1026, 0, 0.4185], ["Sr", "4i", 0.1991, 0, 0.8252], ["Au", "2d", 0, 0.5, 0.5], ["Au", "4i", 0.2585, 0, 0.328], ["Au", "4i", 0.4427, 0, 0.1487], ["Zn", "4i", 0.3527, 0, 0.7373]], "relaxed_in": "r²SCAN", "starting_structure": "a calculated one from the Alexandria database"}, "ground_state": {"method": "r²SCAN", "program": "our DFT code", "energy_above_hull_meV_per_atom": 54, "magnetic_order": "none"}, "run_times": {"this_property": ["Our DFT code, r²SCAN single point with Bader charges (12 atoms, 300 k-points): 11 s on 16 vCPUs (AMD EPYC)."]}}